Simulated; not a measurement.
{"formula": "Mn3Pd12Ga", "space_group": "P4/mmm", "property": "electric field gradients and quadrupole couplings", "method": {"name": "r²SCAN", "program": "our DFT code", "known_error": "In our tests on 74 crystals, none a known magnet or with a U, 83 quadrupole couplings lay typically 10% from the measured ones, but small ones can be far off, and in four salts with nearly degenerate d orbitals Fe's Mössbauer splittings were mostly 1.6 to 3 times too large."}, "notes": ["The gradients are for atoms at rest. Vzz is the tensor's principal value of largest size. A coupling is the size of eQVzz/h, for the isotope's tabulated quadrupole moment Q (Stone, IAEA, INDC(NDS)-0833, 2021). A site's number counts its element's sites in the structure's order.", "The gradients are those of the magnetic state, whose order, uneven filling of the orbitals or slight distortion can give a site a gradient or an asymmetry that the structure's symmetry forbids. Where it makes a site's atoms differ, the largest is given. An NQR line leaves out the hyperfine field of that order, which would split it.", "The remaining notes are on the crystal's structure and ground state.", "r²SCAN can give a metal moments that are too large, or that the real one lacks, and can choose the wrong order."], "caution": "Some of these results are doubtful; see the notes after them.", "values": {"sites": {"Mn1": {"Vzz_1e21_V_per_m2": null}, "Mn2": {"Vzz_1e21_V_per_m2": 0.03}, "Pd1": {"Vzz_1e21_V_per_m2": -1.75, "asymmetry": 0.0, "isotope": "105Pd", "quadrupole_coupling_size_MHz": 28.0, "highest_NQR_line_MHz": 8.4}, "Pd2": {"Vzz_1e21_V_per_m2": -3.79, "asymmetry": 0.0, "isotope": "105Pd", "quadrupole_coupling_size_MHz": 60.6, "highest_NQR_line_MHz": 18.2}, "Pd3": {"Vzz_1e21_V_per_m2": -2.31, "asymmetry": 0.0, "isotope": "105Pd", "quadrupole_coupling_size_MHz": 36.8, "highest_NQR_line_MHz": 11.1}, "Pd4": {"Vzz_1e21_V_per_m2": -2.14, "asymmetry": 0.17, "isotope": "105Pd", "quadrupole_coupling_size_MHz": 34.1, "highest_NQR_line_MHz": 10.2}, "Pd5": {"Vzz_1e21_V_per_m2": -3.35, "asymmetry": 0.15, "isotope": "105Pd", "quadrupole_coupling_size_MHz": 53.4, "highest_NQR_line_MHz": 16.0}, "Ga": {"Vzz_1e21_V_per_m2": -0.63, "asymmetry": 0.0, "Vzz_axis": "along c", "isotope": "69Ga", "quadrupole_coupling_size_MHz": 2.6, "highest_NQR_line_MHz": 1.3}}}, "structure": {"cell": {"a": 3.904, "c": 15.531}, "sites": [["Mn", "1a", 0, 0, 0], ["Mn", "2g", 0, 0, 0.2517], ["Pd", "1c", 0.5, 0.5, 0], ["Pd", "1d", 0.5, 0.5, 0.5], ["Pd", "2h", 0.5, 0.5, 0.2506], ["Pd", "4i", 0, 0.5, 0.1254], ["Pd", "4i", 0, 0.5, 0.3768], ["Ga", "1b", 0, 0, 0.5]], "relaxed_in": "r²SCAN", "starting_structure": "a calculated one from the Alexandria database"}, "ground_state": {"method": "r²SCAN", "program": "our DFT code", "energy_above_hull_meV_per_atom": 17, "magnetic_order": "ferromagnetic"}, "notes_on_the_results": {"notes": ["In 10²¹ V/m², Vzz comes out as −0.04 (asymmetry 0.00) at Mn1. That isn't given as a value, since it changes much with the k-points.", "By Löwdin's projections, Ga's p orbital along the axis of Vzz holds 0.74 electrons, and the two across it 0.69 each on average. These counts move charge from anions to cations, so they compare only between sites with like neighbours, and to about 0.03 electron. In our tests an imbalance of under 0.2 electron followed the gradient poorly.", "The gradient at Pd1, Pd2, Pd3, Pd4 and Pd5 is what is left of large parts that cancel. In our repeats of gradients over 0.3 × 10²¹ V/m² that passed our other checks, our DFT code's and VASP's sizes differed by over a quarter at 3 of 36 sites of Pd and 12 of 55 of Pt.", "At Mn2, Pd1, Pd2, Pd3, Pd4 and Pd5, a coarser mesh of k-points may change the gradient by up to a quarter, or by 0.04 × 10²¹ V/m² where it is small.", "At Mn2 the asymmetry comes out as 0.00, and 55Mn's coupling and highest NQR line as 0.24 and 0.072 MHz. Only Vzz is given as a value, and it shows only that the gradient is near zero, since in a metal so small a one may be mostly the k-mesh's noise."]}, "run_times": {"this_property": ["Our DFT code, r²SCAN single point with electric field gradients, 2 runs (16 atoms, spin-polarised): 87 s (392 k-points) and 3.4 min (768 k-points) on 16 vCPUs (Intel Xeon).", "Our DFT code, r²SCAN single point (16 atoms, 1,152 k-points, spin-polarised): 3.9 min on 16 vCPUs (Intel Xeon).", "Together these used 2.3 vCPU-hours."]}}